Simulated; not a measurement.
{"formula": "KI", "space_group": "Fm-3m", "property": "relaxed structure and ground state", "method": {"name": "rVV10", "program": "VASP 6.6.1", "in_general": "The crystal is relaxed with density functional theory in VASP, a plane-wave PAW code, using rVV10, a nonlocal van der Waals functional, with spin. DFT starts from a learned potential's guess (PET-MAD or PET-OMat) where that lies near the starting structure, and from the starting structure too where the guess goes far. A few collinear magnetic orders are tried wherever a moment survives, and the relaxation keeps the starting symmetry unless such an order lowers it. All this is at 0 K, for perfectly ordered crystals, without zero-point energy, spin–orbit coupling or a Hubbard U. VASP gives the energies, forces and stresses, and our own optimiser moves the atoms and the cell, with the stress corrected for the finite cutoff.", "caveats": ["Spin–orbit coupling, which is left out, may narrow this gap. In our tests on 207 iodides, pooled over methods from PBE and r²SCAN to hybrids and G₀W₀, it took 0.2 eV off the gap in the median, and up to 0.5."]}, "values": {"volume_Å3_per_atom": 43.08, "density_g_per_cm3": 3.2, "formation_energy_eV_per_atom": -1.519, "band_gap_eV": 3.63, "least_direct_gap_eV": 3.63, "magnetic_order": "none"}, "structure": {"cell": {"a": 7.011}, "sites": [["K", "4a", 0, 0, 0], ["I", "4b", 0.5, 0.5, 0.5]], "relaxed_in": "rVV10", "starting_structure": "a measured one from the Crystallography Open Database", "before_relaxation": {"space_group": "Fm-3m", "cell": {"a": 7.049}, "sites": [["K", "4a", 0, 0, 0], ["I", "4b", 0.5, 0.5, 0.5]]}}, "measured": ["Measured at an unlisted temperature: a = 7.066 Å (Wyckoff, Crystal Structures, volume 1, 1963; COD 9008654). The relaxed volume is 2.3% smaller.", "The calculation began from the structure of COD 9009735 (the Crystallography Open Database).", "That cell is probably in kX units, and so 0.2% too short, which makes its volume 0.6% too small."], "notes_on_the_results": {"notes": ["Relaxed KI: space group Fm-3m, 2 atoms in the primitive cell, 43.08 Å³ per atom, 3.20 g/cm³", "Neighbours: K has 6 I at 3.51 Å [KI₆ octahedron]. I has 6 K at 3.51 Å.", "Formation energy: −1.519 eV per atom, from bcc K (space group Im-3m) and solid I₂ (space group Cmce).", "Magnetism: no moments survive from a start with parallel spins.", "Band gap (rVV10): 3.63 eV, direct, at Γ. Spin–orbit coupling, which is left out, may narrow this gap. In our tests on 207 iodides, pooled over methods from PBE and r²SCAN to hybrids and G₀W₀, it took 0.2 eV off the gap in the median, and up to 0.5."]}, "run_times": {"this_calculation": ["VASP, rVV10 single point (2 atoms, 4×4×4 k-mesh, spin-polarised, light settings): 9 s on 16 vCPUs (AMD EPYC).", "The learned potential PET-OMat, finite-difference Hessian to precondition DFT's relaxation, 2 runs (2 atoms): 9 to 11 s each on 4 vCPUs (AMD EPYC).", "VASP, rVV10 relaxation, 2 runs (2 atoms): 30 s (6×6×6 k-mesh, 3 steps) and 46 s (4×4×4 k-mesh, 4 steps) on 16 vCPUs (AMD EPYC).", "VASP, rVV10 single point with band energies (2 atoms, 5×5×5 k-mesh, bands at 49 k-points): 14 s on 16 vCPUs (AMD EPYC).", "Together these used 28 vCPU-minutes."]}}